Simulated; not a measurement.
{"formula": "CaZrIr2", "space_group": "P4/mmm", "property": "relaxed structure and formation energy", "method": {"name": "r²SCAN", "program": "our DFT code", "known_error": "On alloys and other crystals with few anions or none in our tests, it missed measured formation enthalpies by 0.05 eV per atom and volumes by 1.5% on average. Its competing phases and elements may have used any of our builds. Put on one zero, their energies agreed within 0.13 meV per atom in nine of ten, but about one magnetic run in fifty ended in another state."}, "notes": ["A learned potential took the relaxation's first steps, and DFT finished it. No distortion of lower symmetry was looked for, except any that an order of spins or orbitals brings, so the crystal may be unstable against one.", "The values with spin–orbit coupling rest on a further run, with no atom moved. All the others leave it out. In our tests on six compounds, our DFT code and VASP differed by 0.01 eV per atom on average in the coupling's effect on the formation energy.", "The hull is built from a list of measured and predicted phases of these elements, in the same method. Most of those were relaxed by a learned potential and then loosely by DFT, which in a few left the potential's cell as it was.", "In our tests the cohesive energies of 22 transition metals missed by 0.4 eV per atom on average, and a compound carries its elements' errors in proportion.", "The states at the Fermi level are averaged over about 0.1 eV.", "The formation energy is relative to fcc Ca, ω-Zr (lower in r²SCAN than its usual form) and fcc Ir."], "values": {"formation_energy_eV_per_atom": -0.715, "energy_above_hull_meV_per_atom": 11, "cohesive_energy_eV_per_atom": 6.22, "band_gap_eV": 0.0, "states_at_fermi_level_per_eV_per_atom": 0.31, "unenhanced_sommerfeld_coefficient_mJ_per_K2_per_mol_of_atoms": 0.73, "density_g_per_cm3": 11.37, "volume_Å3_per_atom": 18.83, "magnetic_order": "none", "formation_energy_with_spin_orbit_eV_per_atom": -0.693, "band_gap_with_spin_orbit_eV": 0.0, "states_at_fermi_level_with_spin_orbit_per_eV_per_atom": 0.32, "dimensions_of_bonding": 3, "is_polar": false, "nearest_neighbours_Å": {"Zr–Ir": 2.77, "Ca–Ir": 3.06}, "neighbours": {"Ca": "8 Ir at 3.06 Å and 4 Ca at 3.24 Å", "Zr": "8 Ir at 2.77 Å and 4 Zr at 3.24 Å", "Ir": "4 Zr at 2.77 Å, 4 Ca at 3.06 Å and 5 Ir (1 at 3.12 and 4 at 3.24 Å)"}, "shortest_distances_of_other_pairs_Å": {"Ca–Zr": 3.58}, "lowest_mixture_of_other_formulas": [{"formula": "Ca2ZrIr3", "space_group": "P6_3/mmc", "share_of_atoms": 0.75, "formation_energy_eV_per_atom": -0.643, "structure_is_by_analogy": true}, {"formula": "ZrIr", "space_group": "Cmcm", "share_of_atoms": 0.25, "formation_energy_eV_per_atom": -0.972, "structure_is_from": "the Materials Project"}], "energy_above_that_mixture_meV_per_atom": 11}, "structure": {"cell": {"a": 3.243, "c": 7.16}, "sites": [["Ca", "1a", 0, 0, 0], ["Zr", "1b", 0, 0, 0.5], ["Ir", "2h", 0.5, 0.5, 0.2823]], "relaxed_in": "r²SCAN", "before_relaxation": {"source": "a calculated one from the Alexandria database", "space_group": "P4/mmm", "cell": {"a": 3.271, "c": 7.195}, "sites": [["Ca", "1a", 0, 0, 0], ["Zr", "1b", 0, 0, 0.5], ["Ir", "2h", 0.5, 0.5, 0.2817]]}}, "notes_on_the_results": {"notes": ["Another structure of this formula, one built by analogy with a form of MgZrIr₂, in space group Fm-3m, lies 106 meV per atom above the crystal.", "No lower state came from starting with parallel spins."]}, "run_times": {"relaxation_and_ground_state": ["The learned potential PET-MAD, first guess at the structure, which DFT may not use (4 atoms): 14 s on 4 vCPUs (AMD EPYC).", "Our DFT code, r²SCAN single point, 4 runs (4 atoms): from 7 s (432 k-points, light settings) to 8 s (432 k-points, spin-polarised, light settings) on 4 vCPUs (AMD EPYC), summing to 31 s.", "Our DFT code, r²SCAN relaxation (4 atoms, 486 k-points, 4 steps): 11 s on 4 vCPUs (AMD EPYC).", "Our DFT code, r²SCAN relaxation (4 atoms, 2,700 k-points, 5 steps): 14 s on 16 vCPUs (AMD EPYC).", "Our DFT code, r²SCAN single point with band energies (4 atoms, 576 k-points, bands at 270 k-points): 13 s on 4 vCPUs (AMD EPYC).", "Our DFT code, r²SCAN single point with density of states (4 atoms, 2,000 k-points): 18 s on 4 vCPUs (AMD EPYC).", "Our DFT code, r²SCAN+SOC single point with density of states (4 atoms, 2,000 k-points): 18 s on 16 vCPUs (AMD EPYC).", "Together these used 14 vCPU-minutes."]}}